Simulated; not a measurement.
{"formula": "Ba2Mg12Sn7", "space_group": "P-3", "property": "spin–orbit splittings at the band edges", "method": {"name": "r²SCAN with spin–orbit coupling", "program": "dft", "known_error": "In our tests on 11 semiconductors with no atom heavier than tellurium, r²SCAN's split-off energies were typically 5% under the measured ones (in Carrier and Wei, arXiv:cond-mat/0403409), while its gaps are usually too narrow, and its spin splittings have had only one test against measurement (Sakano et al., arXiv:1205.3005)."}, "notes": ["The bands, and so the gap, were made self-consistent with spin–orbit coupling, with no atom moved.", "The remaining notes are on the crystal's structure and ground state.", "With spin–orbit coupling a gap in r²SCAN is usually too narrow, so it needn't be nearer the real one than the gap without."], "caution": "The crystal's structure or ground state is in some doubt; see the notes after the results.", "values": {"r²SCAN_gap_without_the_coupling_eV": 0.11, "r²SCAN_gap_with_the_coupling_eV": 0.0}, "structure": {"cell": {"a": 11.712, "c": 4.684}, "sites": [["Ba", "2d", "1/3", "2/3", 0.2422], ["Mg", "6g", 0.0508, 0.4279, 0.7499], ["Mg", "6g", 0.1137, 0.2581, 0.2409], ["Sn", "1a", 0, 0, 0], ["Sn", "6g", 0.1157, 0.7039, 0.7438]], "relaxed_in": "r²SCAN", "starting_structure": "a calculated one from the Alexandria database"}, "ground_state": {"method": "r²SCAN", "program": "dft", "energy_above_hull_meV_per_atom": 0, "magnetic_order": "none"}, "notes_on_the_results": {"notes": ["With the coupling any gap is under 0.05 eV in this functional, so there are no band edges to tell of.", "The remaining notes are on the crystal's structure and ground state.", "In r²SCAN, a gap as narrow as this crystal's is often half the real one, or less.", "Spin–orbit coupling takes the ground state's density of states at the Fermi level from 0.00 to 0.03 per eV per atom."]}, "run_times": {"this_property": ["r²SCAN+SOC single point with band energies (21 atoms, 36 k-points, with a search for the band edges over many further k-points): 44 s on 16 vCPUs (AMD EPYC)."]}}